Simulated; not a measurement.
{"step": "O–H → H on another O, sought towards the channel's middle, in a cell of charge +1", "site": "one of the stack's own O atoms", "place": "0.5 Å into the amorphous In₃GaZn₂O₈ from interface 1, amorphous In₃GaZn₂O₈ under amorphous HfO₂", "stack": "amorphous HfO₂ on amorphous In₃GaZn₂O₈", "series": ["a proton's hop in amorphous In₃GaZn₂O₈, towards the channel's middle, in a stack of amorphous HfO₂ on amorphous In₃GaZn₂O₈, by its depth at interface 1, amorphous In₃GaZn₂O₈ under amorphous HfO₂"], "model": "The clean cell has 260 atoms and is 11.0 × 11.0 Å in the plane. It repeats 14 Å of amorphous In₃GaZn₂O₈ and 12 Å of amorphous HfO₂, with no vacuum. The periodic stack has 14 Å of amorphous In₃GaZn₂O₈ and 12 Å of amorphous HfO₂, with two abrupt interfaces and no hydrogen. Both glasses were melted and quenched together, with walls to keep their cations from mixing, on the learned potential NEP89, and then annealed on the learned potential PET-MAD, while a restraint kept the layers from polarising along the normal. This one was chosen from 8 that r²SCAN relaxed, by their energies, gaps, built-in fields and odd coordinations. It was quenched as InGaZnO₄, and In then replaced half of the Ga, evenly in depth and on the sites with more neighbours. r²SCAN aged it by keeping whichever of 812 local disturbances lowered it, and relaxed its atoms and its period at a fixed area. The glass rearranged on that replacement, with atoms moving by up to 2.3 Å, so a site may have other neighbours than in the InGaZnO₄ stack. The disorder of so small a cell leaves a built-in field of about 0.4 V/nm in the amorphous In₃GaZn₂O₈, in r²SCAN. It is one model of many possible local structures.", "method": "Plane-wave PAW DFT in our DFT code, with waves that fade out about a cutoff of 510 eV and end at 561, the one k-point (¼, ¼, ¼) and 0.01 eV of Gaussian smearing. A model of springs sketched routes for this step, with its possible partners and the sides from which they meet. A learned potential followed those, and proposed 3 routes. The meta-GGA r²SCAN took a single point at each one's top, and relaxed the ends of each, with all atoms free in a fixed lattice. It ran a climbing-image nudged elastic band of five inner images on 2 of them, and the one with about the lowest top is given, with a preference for the named bonds and for low ends. The screened hybrid HSE06 then relaxed that route's ends and band again. The values in the double range-separated hybrid HISS are single points on HSE06's structures. A charge's periodic images are removed by this study's own solution of Komsa and Pasquarello's model for layered dielectrics. A band edge is the bulk's in the same functional, lined up by the potential in its layer. Every functional's start, top and end were solved with a search for lower electronic states. This is one step at one site of one model, and another mechanism can be lower. The energies have no vibrations, tunnelling or temperature.", "known_errors": "Against 10 measured activation energies of H₂'s reaction with dangling bonds and of the H's loss, with zero-point terms, HSE06 was 0.35 eV off on average (16% of their size). That missed our marks, but beat predicting no change between like cases. The others' mean misses were: HISS 0.36 eV (17%), r²SCAN 0.39 eV (18%). At the Si and Ge of a channel, its barriers counted from H₂ in the gas were on average 0.33 eV too low (21%), and its energies to free an H atom 0.48 eV too high (18%). Some of the measured barriers count from H₂ dissolved in the oxide, which could move that first error by 0.1 eV (6%) either way. Those are all in Si, SiGe, SiC or SiO₂, and no other material's, passivant's or step's energy was checked. In 162 cases drawn at random, a wider search from another seed found a top over 0.1 eV lower in r²SCAN for 11, by up to 1.05 eV (65% of its barrier). In 124 cases, VASP's r²SCAN barrier on the same structures differed by 0.01 eV on average (0.9%).", "notes": ["In r²SCAN another route's start, with the reactants placed otherwise, lies 0.37 eV under this one's, so the barrier from there is that much higher."], "conventions": "The reaction energy is the end's less the start's. Each is this route's own local minimum, with the reactants or the products side by side, and their lowest form can lie well under it. Atoms keep their numbers in the clean stack, but for added ones and the site's own H, which follow those, and z runs across the layers. Each near atom is given in one periodic image, so a bond may cross the cell's edge. An IAO charge is an atom's charge in our DFT code's intrinsic atomic orbitals. This thin cell's gap is wider than the bulk's, so it can hold a carrier on atoms that it would leave in a thick layer.", "bonds_in_HSE06": {"broken": ["O257–H261"], "formed": ["O114–H261"]}, "barrier_eV": {"HSE06": 0.19, "HISS": 0.27, "r²SCAN": 0.15}, "reverse_barrier_eV": {"HSE06": 0.68, "HISS": 0.82, "r²SCAN": 0.61}, "reaction_energy_eV": {"HSE06": -0.49, "HISS": -0.55, "r²SCAN": -0.46}, "agreement_of_the_functionals": {"spread_of_the_barrier": "0.12 eV, or 63% of HSE06's barrier", "all_give_the_reaction_energy_one_sign": true}, "paths": {"HSE06": {"distance_along_it_angstrom": [0.0, 0.39, 0.81, 1.13, 1.47, 1.79, 2.13], "uncorrected_energy_eV": [0.0, 0.03, 0.19, -0.21, -0.44, -0.49, -0.5], "lengths_angstrom": {"O114–H261": [2.01, 1.8, 1.35, 1.03, 0.98, 0.98, 0.97], "O257–H261": [0.98, 1.0, 1.18, 1.57, 1.87, 1.99, 2.03]}}, "r²SCAN": {"distance_along_it_angstrom": [0.0, 0.38, 0.75, 1.06, 1.32, 1.65, 1.9], "uncorrected_energy_eV": [0.0, 0.03, 0.15, -0.2, -0.39, -0.46, -0.47], "lengths_angstrom": {"O114–H261": [1.99, 1.76, 1.36, 1.05, 0.99, 0.98, 0.98], "O257–H261": [0.99, 1.01, 1.18, 1.55, 1.8, 1.96, 2.01]}}}, "hydrogen's_vibrations_in_r²SCAN": {"moving_atoms_with_all_others_held": ["H261"], "harmonic_modes_per_cm": {"start": [858, 952, 3217], "top": ["952i", 1296, 1415], "end": [788, 899, 3377]}, "zero_point_energy_to_add_eV": {"barrier": {"H": -0.143, "D": -0.102}, "reverse_barrier": {"H": -0.146, "D": -0.103}, "reaction_energy": {"H": 0.002, "D": 0.002}}}, "rates": {"about": "Estimates as (kT/h) exp(−barrier/kT), with any zero-point term above, and with no entropy or tunnelling. They are for atoms that already lie as at that end, so the supply of a reactant isn't in them. A barrier under 0.15 eV has none, nor has a path with no top between its ends, or an end that is held or that lies over a dip. The isotope ratio is from the harmonic partition functions of the modes above. An error of 0.1 eV is a factor of 18 at 125 °C, and of 6 at 400 °C.", "reverse at 125 °C": {"log10_per_second": {"HSE06": 6.2, "HISS": 4.4, "r²SCAN": 7.0}, "spread_in_decades": 2.6, "rate_over_that_with_D_for_every_moving_H": 3.8}, "reverse at 400 °C": {"log10_per_second": {"HSE06": 9.1, "HISS": 8.1, "r²SCAN": 9.7}, "spread_in_decades": 1.6, "rate_over_that_with_D_for_every_moving_H": 2.4}}, "electrons_in_HSE06": {"gap of amorphous In₃GaZn₂O₈, eV": 2.26, "start": {"iao_charges": {"H261": 0.39, "O114": -0.86, "O257": -0.84}}, "top": {"iao_charges": {"H261": 0.35, "O114": -0.81, "O257": -0.89}}, "end": {"iao_charges": {"H261": 0.38, "O114": -0.76, "O257": -0.97}}}, "ends_in_HSE06": {"start": [{"atom": "H261", "bonds_angstrom": {"O257": 0.982}}, {"atom": "O114", "bonds_angstrom": {"In34": 2.114, "In23": 2.162, "In33": 2.171}, "bond_angles_degrees": [94.2, 94.8, 96.2]}, {"atom": "O257", "bonds_angstrom": {"H261": 0.982, "Ga11": 1.934, "Zn51": 2.041, "Hf174": 2.299}, "bond_angles_degrees": [91.6, 93.0, 107.9, 118.6, 119.6, 126.7]}], "end": [{"atom": "H261", "bonds_angstrom": {"O114": 0.973}}, {"atom": "O114", "bonds_angstrom": {"H261": 0.973, "In23": 2.228, "In34": 2.243, "In33": 2.291}, "bond_angles_degrees": [91.5, 93.1, 97.0, 111.5, 126.2, 127.7]}, {"atom": "O257", "bonds_angstrom": {"Ga11": 1.838, "Zn51": 1.933, "Hf174": 2.135}, "bond_angles_degrees": [94.5, 107.4, 120.7]}]}, "near_atoms_in_HSE06_angstrom": {"start": {"H261": [-0.43, 0.12, 0.21], "O257": [-0.74, 0.82, 0.82], "O114": [1.02, -0.69, -0.93], "Zn51": [0.85, 2.03, 0.42], "O95": [0.68, 2.02, -1.52], "Ga11": [-2.36, 1.79, 0.39], "O113": [2.07, 1.28, 1.66], "In34": [0.68, -0.06, -2.92], "O104": [-1.91, -2.5, -0.5], "In23": [3.14, -0.27, -0.98], "Hf174": [-1.41, 0.55, 3.0], "In33": [1.19, -2.79, -1.46], "O210": [-1.98, -1.38, 2.28], "O78": [-3.29, 0.66, -0.63], "O137": [0.28, -0.52, 3.58], "O209": [-0.09, -2.3, -3.03], "O191": [-1.98, 3.42, -0.34], "O259": [3.49, -1.85, 0.46], "O130": [-2.82, 1.95, 2.17], "O196": [2.64, 0.89, -2.92], "O117": [-0.25, 2.11, 3.57], "O79": [3.06, -2.08, -2.18]}, "top, those over 0.1 Å from the start": {"H261": [0.0, 0.0, 0.0], "O257": [-0.63, 0.68, 0.73], "O114": [0.9, -0.61, -0.8], "Ga11": [-2.2, 1.69, 0.33], "O209": [-0.11, -2.19, -2.99], "O130": [-2.76, 1.91, 2.09], "O79": [2.95, -2.02, -2.13]}, "end, those over 0.1 Å from the start": {"H261": [0.4, -0.31, -0.27], "O257": [-0.77, 0.83, 0.93], "Zn51": [0.73, 1.97, 0.49], "In33": [1.18, -2.9, -1.49], "O209": [-0.04, -2.13, -2.97]}}, "other_routes_in_r²SCAN": ["Its top lies 0.10 eV over the given one's."], "run_times": ["r²SCAN relaxation in our DFT code (260 atoms): 135 s on 16 vCPUs (AMD EPYC).", "r²SCAN single point with a search for lower states in our DFT code, 4 runs (260 to 261 atoms): 209 to 323 s each on 32 vCPUs (AMD EPYC, Intel Xeon).", "sketches of the reaction's routes from a model of springs: 4 s on 2 vCPUs (AMD EPYC).", "searches for saddles and their ends with a learned potential, and not DFT (261 atoms): 19 s on one shared H100.", "r²SCAN single point in our DFT code, 3 runs (261 atoms): 106 to 123 s each on 16 vCPUs (AMD EPYC).", "r²SCAN relaxation of a reaction's end in our DFT code, 6 runs (261 atoms): 175 to 490 s each on 16 vCPUs (AMD EPYC, Intel Xeon).", "r²SCAN elastic band in our DFT code, 2 runs (261 atoms): 705 to 900 s each on 32 vCPUs (AMD EPYC, Intel Xeon).", "HSE06 relaxation in our DFT code (260 atoms): 35 s on one H200.", "HSE06 single point with a search for lower states in our DFT code (260 atoms): 1,199 s on 32 vCPUs (AMD EPYC).", "HSE06 relaxation of a reaction's end in our DFT code, 2 runs (261 atoms): 22 to 38 s each on one H200.", "HSE06 elastic band in our DFT code (261 atoms): 108 s on one H200.", "HSE06 single point with a search for lower states in our DFT code, 3 runs (261 atoms): 59 to 69 s each on one H200.", "HISS single point with a search for lower states in our DFT code, 2 runs (261 atoms): 88 to 90 s each on one H200.", "HISS single point with a search for lower states in our DFT code (260 atoms): 1,479 s on 32 vCPUs (AMD EPYC).", "HISS single point with a search for lower states in our DFT code (261 atoms): 83 s on one H100.", "r²SCAN displacements of hydrogen in our DFT code, 3 runs (261 atoms): 383 to 437 s each on 16 vCPUs (AMD EPYC)."]}